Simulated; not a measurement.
{"formula": "V4Au2CN", "space_group": "P-3m1", "property": "optical response and colour of a metal", "method": {"name": "r²SCAN", "program": "dft", "known_error": "In our tests on 21 metals, its reflectance near 633 nm missed the measured one by 4 percentage points in the median, but by 19 to 28 in copper, TiN and AuAl₂, and in an earlier test by 38 in VN."}, "notes": ["The spectrum is that of independent particles, without local fields or spin–orbit coupling. The free electrons' damping isn't calculated, but taken as 0.1 eV. The transitions between bands are smeared by 0.1 eV, and their lifetimes, which would smooth peaks and dips, are left out.", "A reflectance is a flat surface's at normal incidence, and the colour is that of its mirror reflection in daylight. They and ε are means over polarisations. The film is free-standing and has that mean ε, and the sunlight is AM1.5G. The sphere is far smaller than the wavelength, and a value for a range is a mean over photon energy. The dip is the lowest clear local minimum from 390 to 750 nm, and its place is only rough.", "r²SCAN puts the filled d bands of Au too high, so any transitions from them begin too low, in a true metal by some tenths of an eV. These are the figures of the magnetic order that is given, and can change much with that order. The plasma energy and colour can be far off if the moments are false.", "The lowest plasmon is taken as the first energy at which ε₁ rises through zero with an ε₂ under 2, or under 5 if that zero is sharp. The strongest peak of energy loss can lie far higher. Over 8 eV ε₁ often grazes zero, so the plasmon can be many eV wide, and another zero could have counted. Its energy hasn't been tested against measurement."], "caution": "The crystal's structure or ground state is in some doubt; see the notes after the results.", "structure": {"cell": {"a": 2.939, "c": 13.193}, "sites": [["V", "2d", "1/3", "2/3", 0.0807], ["V", "2d", "1/3", "2/3", 0.4214], ["Au", "2d", "1/3", "2/3", 0.7491], ["C", "1a", 0, 0, 0], ["N", "1b", 0, 0, 0.5]], "relaxed_in": "r²SCAN", "starting_structure": "a calculated one from the Open Quantum Materials Database"}, "values": {"unscreened_plasma_energy_of_free_electrons_eV": 3.57, "least_unscreened_plasma_energy_over_polarisations_eV": 3.23, "polarisation_of_plasmon_and_onset": "across c", "lowest_plasmon_eV": 12.08, "interband_onset_eV": null, "reflectance_percent": {"450 nm": 54, "550 nm": 63, "633 nm": 62, "650 nm": 60}, "permittivity_at_633_nm": {"ε1": 1.2, "ε2": 35}, "dip_in_reflectance": {"wavelength_nm": 720, "reflectance_percent": 57}, "interband_ε2": {"0.5 eV": 53, "0.75 eV": 39, "1 eV": 44, "1.25 eV": 42, "1.5 eV": 34, "2 eV": 35, "3 eV": 15, "5 eV": 10}, "colour_CIELAB": {"L*": 83, "a*": -3, "b*": 7, "C*": 7}, "sunlight_absorbed_by_an_opaque_piece_percent": 39, "daylight_through_a_10_nm_film_percent": 15, "width_of_hyperbolic_range_eV": 0.0, "absorption_of_a_small_sphere_in_water_um2_per_um3": {"400 to 700 nm": 14, "700 to 1350 nm": 3.9}, "mean_interband_ε2_from_800_to_2500_nm": 42}, "ground_state": {"method": "r²SCAN", "program": "dft", "energy_above_hull_meV_per_atom": 49, "magnetic_order": "antiferromagnetic"}, "notes_on_the_results": {"notes": ["The free electrons' plasma energy is 3.57 eV (3.7 across c and 3.2 along c). The plasmon is given for light polarised across c, where the crystal conducts best. That polarisation's ε₁ first rises through zero at 0.57 eV, but with an ε₂ of 46 that is too damped to count as a plasmon. The lowest zero that is sharp, or has little loss, is the plasmon at 12.08 eV.", "Up to 8 eV, the mean ε₂ of the transitions between bands has a local peak of 11 at 4.8 eV. For light polarised across c, the ε₂ of the transitions between bands is already over 1 at 0.3 eV, the lowest energy that is looked at, so no onset is given. A clear window, in which it stays under 1 just above the plasmon, is looked for only where the plasmon lies under 5 eV.", "At 633 nm, by axis, ε is 2.1 + 38i across c and −0.58 + 28i along c. Depending on the polarisation, it reflects 63% across c and 59% along c, a contrast of 4 points.", "The absorption of a small sphere of it in water has no strong, clear peak between 0.5 and 5 eV, but rises to 47 μm² per μm³ by 5 eV. The sphere's plasmon needs ε₁ near −3.5 and a small ε₂.", "From 3.03 eV to 5.60 eV, ε₁ is negative for one polarisation and positive for another, and that is the widest of several such stretches. But to count as hyperbolic it has to be larger in size than ε₂ in both, and no such range is 0.05 eV wide. Within that stretch it comes nearest at 3.54 eV, where ε is −2.7 + 9.0i across c and 2.3 + 7.9i along c.", "The remaining notes are on the crystal's structure and ground state.", "DFT often gives a metal weak moments that the real one lacks, so this one's may not be real."]}, "run_times": {"this_property": ["r²SCAN single point with independent-particle optics (8 atoms, 972 k-points, 105 bands, k·p interpolation between the k-points, spin-polarised): 2.2 min on 4 vCPUs (AMD EPYC)."]}}